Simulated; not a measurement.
{"step": "NH3* + Cl* → NH2* + HCl*", "face": "CsCl-type RuSi(110)", "about": "Part of a network of reactions for the thermal atomic layer deposition of RuSi on itself. The slab was cut from the crystal at rev-vdW-DF2's lattice (a = 2.931 Å), and is 6.3 Å thick, with its lowest 50% of atoms held and Ru and Si outermost. In rev-vdW-DF2 it had the lowest surface energy of 8 endings of 5 low-index faces that aren't polar, each in its smallest cell, at chemical potentials midway between those of the film's equilibria with its two neighbouring solids. In rev-vdW-DF2's tests of this slab with Cl, CO and an adatom, a finer k-mesh than the energies' moved an energy of adsorption by up to 0.03 eV (1.5%), a wider cell (where the site was the same) by 0.02 eV (1.1%), and more held layers by 0.04 eV (2.2%), where the percentages are of those energies' mean size. The film is taken to be this form of the crystal, though it may grow in another, or be amorphous.", "method": "Plane-wave PAW DFT in our DFT code. rev-vdW-DF2 made the structures and vibrations, from starts that learned potentials proposed, and r²SCAN+rVV10, optB88-vdW and RPBE are single points on those structures. optB88-vdW is close kin to rev-vdW-DF2, so their agreement shows little, and RPBE has no dispersion, so it binds large fragments too weakly. A star marks what is adsorbed. Each fragment is alone in its cell on a clean face, where a film that grows is crowded and rough. Energies are electronic, with no zero-point energy unless they say so. The slab is Ru32Si32, with its lowest 32 atoms held, in a cell of 0.97 nm² by 22.5 Å, with a dipole correction. Its k-mesh is 2×2 shifted for structures and 3×3 for energies, which are extrapolated from a Gaussian smearing of 0.2 eV. Each energy had a search for lower electronic states. rev-vdW-DF2's also tested for a magnet, and the other methods have spin only where it found one. Wavenumbers are with the slab held still, so by the reduced mass the stretch of a bond to one of its atoms is too low, by up to about half where that atom is much the lighter. Reactants and products are each at their lowest found, and apart, from runs that aren't among those timed here. Atoms count as bonded within 1.22 times the sum of their covalent radii plus 0.1 Å, and hollows of different stacking aren't told apart.", "search": "The learned potential PET-MAD began 18 scans and 40 guesses with the bonds half made, and refined the lowest, which it also tried at 24 other places. Another learned potential climbed from 32 copies of the lowest tops. DFT tried 3 of the lowest paths, and a lower one may exist. Moves between sites and conformers are taken to be faster than the step. One calculator jumped between all these structures, which is the likely cause of any warning on its trajectory's energy.", "known_errors": ["Against 15 barriers of small molecules on Ru, Rh, Ir and NiAl, derived from measurements (three are those of functionals that match molecular beams, one of them RPBE), the mean absolute error was 0.41 eV (46% of the mean size) in rev-vdW-DF2, 0.50 (55%) in r²SCAN+rVV10, 0.35 (39%) in optB88-vdW and 0.16 (18%) in RPBE. On average rev-vdW-DF2 put the 7 from the gas 0.56 eV (77%) too low, the 5 splittings on the surface 0.29 eV (31%) too low and the 3 recombinations 0.28 eV (22%) too high. In rev-vdW-DF2, 29 differences between them of over 0.2 eV (0.87 on average) were 58% off, and 86% had the right sign. So rev-vdW-DF2 missed our pass mark (0.2 eV and 25%, with differences under 50% off and 85% right in sign). RPBE met it. Trends between faces are barely tested. No measured case had a halogen, a precursor or a large ligand, or was on Mo or a silicide.", "A random 162 steps were searched again on PET-MAD alone, about three times as hard and from another seed. In rev-vdW-DF2 its top was over 0.1 eV lower (about 14% of a typical barrier) in 24, and that much higher in 11. Only 10 of the lower ones were converged saddles that lead to the products, and those were at most 0.5 eV lower.", "As a test of the program alone, VASP made r²SCAN+rVV10 single points on the same structures for 1099 steps of smaller fragments without spin. Its barriers differed from our DFT code's by a mean 0.004 eV (0.6% of their mean size), and by at most 0.03."], "outcome": "The top is a saddle that was converged on DFT's forces, with a negative curvature along its mode. DFT relaxations from its two sides gave the structures before and after it. Those could stop at 0.05 eV/Å, so either may be a shelf and no true minimum.", "top_above_the_reactants_eV": {"rev-vdW-DF2": 1.32, "r²SCAN+rVV10": 1.34, "optB88-vdW": 1.29, "RPBE": 1.36, "range": "0.07 eV, 5% of their mean size (0.05 eV without RPBE)"}, "reaction_energy_eV": {"rev-vdW-DF2": 1.2, "r²SCAN+rVV10": 1.25, "optB88-vdW": 1.14, "RPBE": 1.19, "range": "0.11 eV, 9% of their mean size (0.11 eV without RPBE)", "signs": "agree"}, "rates": {"about": "By transition-state theory, at kT/h over the highest in free energy of the top and the two sides, with no tunnelling, diffusion or count of equivalent paths. Where two fragments meet, a constant is per site, and is to be multiplied by both coverages. The adsorbate's atoms vibrate harmonically on a rigid slab, with imaginary modes and those under 50 cm⁻¹ raised to that, which understates the entropy of what is loosely bound.", "°C": [200, 300, 400], "forward": {"rev-vdW-DF2_zero_point_change_to_the_top_eV": -0.14, "rev-vdW-DF2_prefactor_over_the_top_at_300_°C_per_s": "4.0e+11", "log10_rate_constant_per_s": {"rev-vdW-DF2": [-1.0, 1.2, 2.8], "r²SCAN+rVV10": [-1.2, 1.0, 2.6], "optB88-vdW": [-0.7, 1.5, 3.0], "RPBE": [-1.4, 0.9, 2.5], "range": [0.7, 0.6, 0.5], "range_without_RPBE": [0.5, 0.5, 0.4]}}, "backward": {"rev-vdW-DF2_zero_point_change_to_the_top_eV": -0.02, "rev-vdW-DF2_prefactor_over_the_top_at_300_°C_per_s": "9.5e+11", "log10_rate_constant_per_s": {"rev-vdW-DF2": [10.9, 11.0, 11.2], "r²SCAN+rVV10": [11.2, 11.3, 11.4], "optB88-vdW": [10.5, 10.8, 10.9], "RPBE": [10.3, 10.6, 10.8], "range": [0.9, 0.7, 0.6], "range_without_RPBE": [0.7, 0.5, 0.5]}}}, "in_rev-vdW-DF2": {"apart": {"NH3*": "N to 1 Ru", "Cl*": "Cl to 2 Ru", "HCl*": "Cl to 1 Ru", "NH2*": "N to 1 Ru and 1 Si"}, "along_the_path": {"before": {"eV_against_the_top_on_the_structures_mesh": -1.2, "parting_N1–H2_Å": 1.05, "forming_H2–Cl5_Å": 2.12, "bonded": "N to 1 Si; Cl to 1 Ru"}, "top": {"eV_against_the_top_on_the_structures_mesh": 0.0, "parting_N1–H2_Å": 1.93, "forming_H2–Cl5_Å": 1.34, "bonded": "N to 1 Si; Cl to 1 Ru"}, "after": {"eV_against_the_top_on_the_structures_mesh": -0.07, "parting_N1–H2_Å": 3.53, "forming_H2–Cl5_Å": 1.31, "bonded": "N to 1 Ru and 1 Si; Cl to 1 Ru"}}, "at_the_top": {"bonds_to_the_slab_Å": {"N1–Si(s)": [1.86], "Cl5–Ru(s)": [2.61]}, "own_bonds_Å": {"N1–H3": 1.02, "N1–H4": 1.02, "H2–Cl5": 1.34}, "bader_charge_e": -0.62, "bader_charges_e": {"N1": -1.38, "H2": 0.33, "H3": 0.38, "H4": 0.38, "Cl5": -0.33}, "work_function_eV": {"clean": 5.14, "with_it": 4.43}, "d_band_centre_of_the_bonded_atoms_when_clean_eV": -1.33, "largest_move_of_a_slab_atom_Å": 0.11, "wavenumbers_cm-1": "145i 70 94 142 193 447 453 571 686 687 724 1472 2176 3331 3448", "structure_Å": "N1 0.00 0.00 1.76; H2 1.79 -0.02 2.48; H3 -0.24 0.85 2.28; H4 -0.26 -0.85 2.26; Cl5 3.13 0.03 2.56; Si(s) 0.83 0.03 0.09; Ru(s) 3.36 0.05 -0.04"}}, "run_times": ["a search for a fragment's poses with the learned potential PET-MAD (68 atoms): 48 s on 16 vCPUs (AMD EPYC).", "a search for a step's saddles with the learned potential PET-MAD (69 atoms): 960 s on 16 vCPUs (AMD EPYC).", "rev-vdW-DF2 search for a saddle and its ends in our DFT code, with the learned potential PET-MAD choosing the steps, 2 runs (69 atoms): 471 to 1,098 s each on 16 vCPUs (Intel Xeon).", "rev-vdW-DF2 relaxation of a slab in our DFT code (64 atoms): 22 s on 16 vCPUs (AMD EPYC).", "rev-vdW-DF2 single point on a slab in our DFT code, with a search for lower electronic states, 3 runs (64 to 69 atoms): 13 to 150 s each on 16 vCPUs (AMD EPYC).", "r²SCAN+rVV10 single point on a slab in our DFT code, with a search for lower electronic states, 2 runs (64 to 69 atoms): 57 to 323 s each on 16 vCPUs (AMD EPYC, Intel Xeon).", "optB88-vdW single point on a slab in our DFT code, with a search for lower electronic states, 2 runs (64 to 69 atoms): 25 to 26 s each on 16 vCPUs (AMD EPYC).", "RPBE single point on a slab in our DFT code, with a search for lower electronic states, 2 runs (64 to 69 atoms): 15 to 28 s each on 16 vCPUs (AMD EPYC, Intel Xeon).", "searches for saddles and their ends with a learned potential, and not DFT (69 atoms): 19 s on one shared H100.", "rev-vdW-DF2 force constants of an adsorbate by finite differences in our DFT code (69 atoms): 626 s on 16 vCPUs (Intel Xeon)."]}